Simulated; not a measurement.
{"formula": "Dy3AlC", "space_group": "Pm-3m", "property": "Seebeck coefficient against doping and temperature", "of": {"carriers": "electrons"}, "method": {"name": "Boltzmann equation at a constant relaxation time, on HSE06's bands without spin–orbit coupling, as our own script fitted them to its levels and r²SCAN's", "program": "Our DFT code and BoltzTraP2 26.3.1", "known_error": "In our tests on five undoped semimetals at 300 K, it had the wrong sign in two, and missed the measured coefficients by 8 to 79 μV/K, while it gave another, Fe₂VAl, a false gap of about 1 eV. In later tests with our DFT code on ScAs and WSi₂, whose bands overlap by over 1 eV, it had the right signs, and missed their small coefficients by up to 7 μV/K. Our only test on a doped crystal whose bands overlap by over 0.1 eV in r²SCAN was Cu₃SbSe₄, which is really a semiconductor, and there it missed measured coefficients by up to 370 μV/K. Those tests were with spin–orbit coupling."}, "notes": ["BoltzTraP2 interpolated the bands from 222 k-points that symmetry leaves distinct, and misses further points near the edges by about 1 meV.", "Each mass is that of one parabolic band with as many electrons and the same conductivity or Seebeck coefficient. Those are of the electrons alone, and count the undoped crystal's own among them.", "While one sign of carrier conducts, the coefficient depends on how the relaxation time changes with energy, and not on its length. The second set of values has scattering in proportion to the density of states, which in doped crystals missed measurements by more, nearly always falling short, and sometimes had the wrong sign. Among undoped semimetals it had the measured sign in CoSi, NbP, NbAs, TaAs and ScAs, but on r²SCAN's bands not in Fe₂VAl.", "Doping only moves the Fermi level in the static crystal's bands, which is crude at 10²¹ per cm³. Phonon drag and polarons are left out, and whether the crystal can be so doped or so heated isn't calculated.", "The remaining notes are on the crystal's structure and ground state.", "Dy is calculated as trivalent, with its 4f electrons held in the core, so their moment and levels are left out. Its PAW file is pslibrary's, regenerated with an added f projector that was set by agreement with VASP."], "caution": "Some of these results are doubtful; see the notes after them.", "values": {"net_doping_per_cm3": [1e+18, 1e+19, 1e+20, 1e+21], "seebeck_coefficient_microvolt_per_K": {"300 K": [-29, -31, -42, -29], "600 K": [-27, -29, -44, -56], "900 K": [-18, -20, -35, -75]}, "seebeck_coefficient_with_scattering_by_density_of_states_microvolt_per_K": {"300 K": [14, 13, 1, -15], "600 K": [3, 2, -5, -30], "900 K": [-13, -13, -17, -37]}, "conductivity_over_relaxation_time_1e18_per_ohm_m_s": {"300 K": [15, 15, 17, 44], "600 K": [19, 19, 20, 44], "900 K": [24, 24, 25, 45]}, "undoped_seebeck_coefficient_microvolt_per_K": {"300 K": -29, "600 K": -26, "900 K": -18}, "undoped_seebeck_coefficient_with_scattering_by_density_of_states_microvolt_per_K": {"300 K": 14, "600 K": 3, "900 K": -13}, "undoped_conductivity_over_relaxation_time_1e18_per_ohm_m_s": {"300 K": 15, "600 K": 19, "900 K": 24}, "undoped_carriers_of_each_sign_per_cm3": {"300 K": 9.2e+19, "600 K": 1.4e+20, "900 K": 2.3e+20}, "fermi_level_above_the_conduction_band_bottom_eV": {"300 K": [0.12, 0.12, 0.14, 0.32], "600 K": [0.11, 0.11, 0.13, 0.32], "900 K": [0.11, 0.11, 0.13, 0.31]}, "conductivity_mass_in_electron_masses": {"300 K": [0.27, 0.28, 0.32, 0.64], "600 K": [0.38, 0.38, 0.41, 0.65], "900 K": [0.48, 0.48, 0.5, 0.67]}, "seebeck_mass_in_electron_masses": {"300 K": [0.78, 0.79, 0.88, 0.98], "600 K": [0.85, 0.86, 0.88, 1.0], "900 K": [0.93, 0.93, 0.94, 1.0]}, "highest_power_factor_over_relaxation_time_1e10_W_per_m_K2_s": {"300 K": 4.1, "600 K": 14, "900 K": 25}, "doping_at_that_power_factor_per_cm3": {"300 K": 3e+20, "600 K": 1e+21, "900 K": 1e+21}, "seebeck_coefficient_at_that_power_factor_microvolt_per_K": {"300 K": -43, "600 K": -56, "900 K": -75}, "overlap_of_these_bands_eV": 0.22}, "structure": {"cell": {"a": 4.871}, "sites": [["Dy", "3c", 0, 0.5, 0.5], ["Al", "1a", 0, 0, 0], ["C", "1b", 0.5, 0.5, 0.5]], "relaxed_in": "r²SCAN", "starting_structure": "a calculated one from the Materials Project"}, "ground_state": {"method": "r²SCAN", "program": "our DFT code", "energy_above_hull_meV_per_atom": 0, "magnetic_order_without_4f_moments": "none"}, "notes_on_the_results": {"notes": ["The bands are r²SCAN's, corrected by a fit to HSE06's own levels at 76 k-points. Near the edges the fit misses a point that is left out of it by about 13 meV, on average.", "The bands have an overlap of 0.22 eV, against an overlap of 0.13 eV in r²SCAN. A narrow gap or an overlap can change much with the method, and these results with it. The 4f electrons of Dy are held in the core. That leaves out their moments, which would scatter the carriers, and their levels, which may lie in the gap and trap them.", "Within 0.3 eV of their bottom, the conduction bands have minima at a point near k = (0.21, 0, 0) (6 valleys). Here k is in the reciprocal axes of the conventional cell. Near the valence band's top the fit misses one of HSE06's own levels by 37 meV. Valleys with a barrier of under 15 meV between them count as one.", "These bands leave out spin–orbit coupling, which our DFT code can't give with the PAW files that we made to hold 4f in the core. It would change the coefficient wherever it splits or moves a band's edge. In VASP's r²SCAN, the bands have an overlap of 0.13 eV with it, and an overlap of 0.14 eV without.", "If the real crystal has a gap, even HSE06 may leave it too narrow or closed, since the structure was relaxed without one, which can move the bonds that set it.", "The undoped crystal's own electrons and holes change the coefficient by 10 μV/K or more up to 10²⁰ per cm³ at 300 K, up to 10²⁰ at 600 K and up to 10²¹ at 900 K, and the second set's often at heavier doping and lower temperature too. Those values hang on the overlap, and on giving electrons and holes the same relaxation time.", "The undoped values hang on the overlap, and the coefficient above all on the assumption that electrons and holes have the same relaxation time. At 300 and 600 K the two sets disagree even in its sign, so the bands alone don't settle it.", "The highest power factor is sought among the dopings of 10¹⁷ to 10²¹ per cm³ that give the coefficient the carriers' own sign, and leave the Fermi level within 0.5 eV of the overlap. At 600 and 900 K it is still rising at one of those limits. At 300, 600 and 900 K its coefficient is under 100 μV/K in size, so the carriers' own conduction of heat would leave a poor thermoelectric.", "The remaining notes are on the crystal's structure and ground state.", "The ground state's bands, in r²SCAN, touch or overlap only slightly, and that functional can close a real gap."]}, "run_times": {"this_property": ["Our DFT code, r²SCAN single point with band energies, 7 runs (5 atoms, 500 k-points): from 7 s (bands at 60 k-points) to 15 s (bands at 64 k-points) on 4 vCPUs (Intel Xeon), summing to 69 s.", "Gaussian-process model of a hybrid's correction to the bands, 4 runs: 1 to 2 s each on 4 vCPUs (AMD EPYC), summing to 7 s.", "Our DFT code, HSE06 single point with band energies, 3 runs (5 atoms, 54 k-points, light settings): from 90 s (bands at 20 k-points) to 2.3 min (bands at 28 k-points) on 16 vCPUs (Intel Xeon), summing to 5.5 min.", "BoltzTraP2, band interpolation and Boltzmann transport (5 atoms, 8 bands, 222 irreducible k-points): 13 s on 4 vCPUs (AMD EPYC).", "BoltzTraP2, band interpolation and search for valleys (5 atoms, 8 bands, 222 irreducible k-points): 10 s on 4 vCPUs (AMD EPYC).", "Together these used 94 vCPU-minutes."]}}